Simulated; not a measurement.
{"formula": "Zr3Rh2IrGa3", "space_group": "P-62m", "property": "optical response and colour of a metal", "method": {"name": "r²SCAN", "program": "dft", "known_error": "In our tests on 21 metals, its reflectance near 633 nm missed the measured one by 4 percentage points in the median, but by 19 to 28 in copper, TiN and AuAl₂, and in an earlier test by 38 in VN."}, "notes": ["The spectrum is that of independent particles, without local fields or spin–orbit coupling. The free electrons' damping isn't calculated, but taken as 0.1 eV. The transitions between bands are smeared by 0.1 eV, and their lifetimes, which would smooth peaks and dips, are left out.", "A reflectance is a flat surface's at normal incidence, and the colour is that of its mirror reflection in daylight. They and ε are means over polarisations. The film is free-standing and has that mean ε, and the sunlight is AM1.5G. The sphere is far smaller than the wavelength, and a value for a range is a mean over photon energy.", "The lowest plasmon is taken as the first energy at which ε₁ rises through zero with an ε₂ under 2, or under 5 if that zero is sharp. The strongest peak of energy loss can lie far higher. Over 8 eV ε₁ often grazes zero, so the plasmon can be many eV wide, and another zero could have counted. Its energy hasn't been tested against measurement."], "values": {"unscreened_plasma_energy_of_free_electrons_eV": 3.35, "least_unscreened_plasma_energy_over_polarisations_eV": 2.58, "polarisation_of_plasmon_and_onset": "along c", "lowest_plasmon_eV": 16.99, "interband_onset_eV": null, "reflectance_percent": {"450 nm": 52, "550 nm": 54, "633 nm": 49, "650 nm": 48}, "permittivity_at_633_nm": {"ε1": 16, "ε2": 20}, "interband_ε2": {"0.5 eV": 78, "0.75 eV": 33, "1 eV": 22, "1.25 eV": 16, "1.5 eV": 11, "2 eV": 21, "3 eV": 18, "5 eV": 12}, "colour_CIELAB": {"L*": 78, "a*": -4, "b*": 1, "C*": 4}, "sunlight_absorbed_by_an_opaque_piece_percent": 47, "daylight_through_a_10_nm_film_percent": 17, "width_of_hyperbolic_range_eV": 0.0, "absorption_of_a_small_sphere_in_water_um2_per_um3": {"400 to 700 nm": 10, "700 to 1350 nm": 6.0}, "mean_interband_ε2_from_800_to_2500_nm": 27}, "structure": {"cell": {"a": 7.169, "c": 3.442}, "sites": [["Zr", "3f", 0.3962, 0, 0], ["Rh", "2d", "1/3", "2/3", 0.5], ["Ir", "1a", 0, 0, 0], ["Ga", "3g", 0.7315, 0, 0.5]], "relaxed_in": "r²SCAN", "starting_structure": "a calculated one from the Open Quantum Materials Database"}, "ground_state": {"method": "r²SCAN", "program": "dft", "energy_above_hull_meV_per_atom": 27, "magnetic_order": "none"}, "notes_on_the_results": {"notes": ["The free electrons' plasma energy is 3.35 eV (2.6 across c and 4.5 along c). The plasmon is given for light polarised along c, where the crystal conducts best. That polarisation's ε₁ first rises through zero at 1.43 eV, but with an ε₂ of 11 that is too damped to count as a plasmon. The lowest zero that is sharp, or has little loss, is the plasmon at 16.99 eV.", "Up to 8 eV, the mean ε₂ of the transitions between bands has a local peak of 27 at 2.4 eV. For light polarised along c, the ε₂ of the transitions between bands is already over 1 at 0.3 eV, the lowest energy that is looked at, so no onset is given. A clear window, in which it stays under 1 just above the plasmon, is looked for only where the plasmon lies under 5 eV.", "Between 0.5 and 5 eV, a small sphere of it in water absorbs with its most prominent peak at 1.40 eV, where its cross-section for each volume is 8.4 μm² per μm³ and ε is −1.9 + 12i for the polarisation that absorbs most. By 5 eV that cross-section has risen further, to 42. The sphere's plasmon needs ε₁ near −3.5 and a small ε₂.", "From 3.88 eV to 4.51 eV, ε₁ is negative for one polarisation and positive for another, and that is the widest of several such stretches. But to count as hyperbolic it has to be larger in size than ε₂ in both, and no such range is 0.05 eV wide. Within that stretch it comes nearest at 4.08 eV, where ε is 2.1 + 13i across c and −3.5 + 16i along c."]}, "run_times": {"this_property": ["r²SCAN single point with independent-particle optics (9 atoms, 468 k-points, 142 bands, k·p interpolation between the k-points): 84 s on 4 vCPUs (AMD EPYC)."]}}